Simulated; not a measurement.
{"formula": "Cs2BaCl4", "space_group": "Pbam", "property": "band gap", "method": {"name": "HSE06, without phonons or spin–orbit coupling, but for the values that name the coupling", "program": "dft"}, "values": {"band_gap_eV": 6.26, "gap_type": "direct", "valence_top_at": "Γ", "conduction_bottom_at": "Γ", "least_direct_gap_eV": 6.26, "band_gap_with_spin_orbit_eV": 6.22}, "structure": {"cell": {"a": 8.497, "b": 13.223, "c": 4.871}, "sites": [["Cs", "4g", 0.0706, 0.3198, 0], ["Ba", "2b", 0, 0, 0.5], ["Cl", "4g", 0.212, 0.0517, 0], ["Cl", "4h", 0.1506, 0.7937, 0.5]], "relaxed_in": "r²SCAN+rVV10", "starting_structure": "a calculated one from the Alexandria database"}, "ground_state": {"method": "r²SCAN+rVV10", "program": "dft", "energy_above_hull_meV_per_atom": 52, "band_gap_eV": 5.41, "magnetic_order": "none"}, "notes_on_the_results": {"notes": ["The gap with spin–orbit coupling is HSE06's, less the 0.04 eV that the coupling takes from the gap in r²SCAN on this structure.", "The remaining notes are on the crystal's structure and ground state.", "Another structure of this formula, one from the Materials Project in space group I-42d, lies 21 meV per atom below the crystal."], "on_the_method": {"known_error": "In our tests on 19 halides to which it gave over 6 eV, HSE06 was 2 eV narrower than the measured gap on average."}}, "run_times": {"this_property": ["HSE06 single point with band energies (14 atoms, 18 k-points, bands at 7 k-points): 24 s on 16 vCPUs (Intel Xeon).", "r²SCAN single point, 2 runs (14 atoms): 12 s (24 k-points) and 26 s (72 k-points) on 4 vCPUs (Intel Xeon).", "r²SCAN single point with band energies (14 atoms, 24 k-points, bands at 54 k-points): 8 s on 16 vCPUs (AMD EPYC).", "r²SCAN single point with band energies (14 atoms, 24 k-points, bands at 4 k-points): 20 s on 4 vCPUs (Intel Xeon).", "r²SCAN+SOC single point with band energies (14 atoms, 24 k-points, with a search for the band edges over many further k-points): 23 s on 16 vCPUs (Intel Xeon).", "Together these used 19 vCPU-minutes.", "Of these, the runs added for a study of the band edges with spin–orbit coupling (methods run: r²SCAN, r²SCAN+SOC) used 12 vCPU-minutes.", "A calculation may also rest on runs that weren't added for it."]}}